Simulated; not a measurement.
{"formula": "ZrTe3O8", "space_group": "Ia-3", "property": "the electronic and static permittivities, Born charges and optical vibrations at Γ", "method": {"name": "the dielectric response, starting from the crystal as relaxed in revPBE+D3", "program": "our DFT code", "run_in": "revPBE+D3", "as_run": ["Our DFT code calculated the response to a field and the vibrations at Γ by perturbation theory in revPBE+D3, for the relaxed crystal."], "by_quantity": ["birefringence: revPBE+D3, of the electrons alone, at long wavelengths; in size", "refractive index: revPBE+D3, of the electrons alone, at long wavelengths"], "in_general": "Perturbation theory gives the electronic permittivity and, except in most magnets, the Born charges. Where it can't take the ground state's functional, another stands in. Harmonic vibrations give the ions' part. Against measurements, r²SCAN's electronic permittivity was typically 5% off (HSE06's 2%), at worst 31% high or 66% low, and the top frequency 3%. Across 120 crystals, r²SCAN's static permittivity was typically 4% off below 20, and 21% above. Our DFT code gives the electrons' response and force constants. A repeat uses VASP. Our own scripts take slopes where runs give only forces or Berry phases, impose symmetry and sum rules, find the modes, and apply Gonze and Lee's formulas."}, "notes": ["Our DFT code calculated the response to a field and the vibrations at Γ by perturbation theory in revPBE+D3, for the relaxed crystal."], "caution": "Some of these results are doubtful; see the notes after them.", "values": {"electronic_permittivity": 5.06, "static_permittivity": null, "refractive_index": 2.249, "birefringence": 0, "lowest_optical_vibration_at_Γ_in_cm⁻¹": -32, "highest_vibration_at_Γ_without_the_longitudinal_shift_in_cm⁻¹": 829, "highest_vibration_at_Γ_with_the_longitudinal_shift_in_cm⁻¹": 829}, "structure": {"cell": {"a": 11.216}, "sites": [["Zr", "8a", 0, 0, 0], ["Te", "24d", 0.2153, 0, 0.25], ["O", "16c", 0.1707, 0.1707, 0.1707], ["O", "48e", 0.0667, 0.133, 0.6116]], "relaxed_in": "revPBE+D3", "starting_structure": "a measured one from the Crystallography Open Database"}, "notes_on_the_results": {"notes": ["Electronic permittivity ε∞, with the ions held: 5.06. Well below the gap and above the vibrations, the mean gives a refractive index of 2.249.", "Born charges in e, as means over directions: Zr +6.24, Te +4.48 (principal values +3.04, +3.94 and +6.44), O1 −2.53 (principal values −3.31, −3.31 and −0.97), O2 −2.43 (principal values −4.23, −1.94 and −1.14).", "The static permittivity is too unsure to count as a result. A vibration at Γ is imaginary, at 32i cm⁻¹, so in revPBE+D3 the crystal would distort, unless zero-point motion or heat holds it. The ions' response holds only at a minimum. Moving the atoms along the vibration at 32i cm⁻¹ would lower the space group to R-3 or C2/c, or further, depending on how its components are combined. From the electrons and the real vibrations alone, the static permittivity would be 24.2.", "Optical vibrations at Γ, without the longitudinal shift, run from 32i to 829 cm⁻¹, and number 141. Other imaginary ones lie at 19i cm⁻¹. The lowest one's kinetic energy is 98% Te, and the highest one's 95% O. With the field that a long polar wave brings, the polar vibrations reach 769 cm⁻¹ at most, so the highest frequency is still the 829 of one that isn't polar."], "on_the_method": {"caveats": ["The static permittivity is too unsure to count as a result. A vibration at Γ is imaginary, at 32i cm⁻¹, so in revPBE+D3 the crystal would distort, unless zero-point motion or heat holds it.", "Other imaginary ones lie at 19i cm⁻¹."]}}, "run_times": {"this_calculation": ["Our DFT code, revPBE+D3 DFPT Γ-point phonons, permittivity and Born charges with their ground state (48 atoms, 3×3×3 k-mesh, 3×3×3 k-mesh for the density and further k-points of its own for the field's response): 2.3 min on 16 vCPUs (AMD EPYC)."]}}